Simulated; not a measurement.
{"material": "amorphous In₂O₃ on 4H-SiC", "family": "amorphous insulators on GaN and silicon carbide", "design": {"channel": "4H-SiC", "host": "In", "guest": null, "share": 0.4, "nitrogen": 0}, "what": "one periodic stack of amorphous In₂O₃ and 4H-SiC(0001), with two interfaces", "formula": "In44C120H24O78Si120", "method": "Quenched from the melt with the learned potential PET-MAD, and partly relaxed in r²SCAN with the channel's inner planes held. The barriers use this stack's line-up, HSE06 edges for the channel, and dielectric-dependent PBE0 edges for the vibrating glass. The channel is two mirrored halves, whose backs are capped with hydrogen and face each other across a gap.", "check_against_measurements": {"summary": "Barriers for holes were compared with 18 photoemission values from three groups, mostly of simple oxides on GaN. A change of insulator within one group's values was 0.63 eV off, against 1.03 eV for predicting no change, but among the metal oxides alone it was hardly better than predicting no change. Barriers for electrons failed the same check (1.6 eV off, no better than no change), and oxynitrides, the interface's own dipole and the other properties are unchecked.", "properties": {"barrier for holes": {"bar": "missed, with an error in a change of 0.63 eV, where 0.5 was allowed and predicting no change gives 1.03", "least_change_taken_as_resolved": "0.65 eV"}}, "failed": {"barrier for electrons": "an error in a change of 1.63 eV, against a bar of 0.50 and 1.60 for predicting no change"}}, "caveats": ["The hybrid's gaps of these glasses can miss those of real films by about 2 eV either way. Silica's is 9.9 eV against a measured 8.9 (Afanas'ev and Stesmans, 2000), and MgO's barriers on GaN are 2.3 eV for holes and 0.1 for electrons, against a measured 1.2 and 2.8 (Supardan and colleagues, 2019)."], "caution": "Some of these results are doubtful; see the notes after them.", "quench_ps": 13.8, "barriers_ev": {"electrons": -3.253, "holes": 2.469}, "r2scan_gap_at_one_k_point_ev": 0.144, "largest_force_left_ev_angstrom": 0.064, "structure_from_learned_potential": {"lattice_angstrom": [[9.228, 5.328, 0.0], [-9.228, 5.328, 0.0], [0.0, 0.0, 46.759]], "sites_fractional": [["Si", 0.0014, 0.5035, 0.5874], ["Si", 0.1648, 0.8387, 0.5881], ["Si", 0.0008, 0.0072, 0.5853], ["Si", 0.1669, 0.3382, 0.5867], ["Si", 0.3322, 0.6712, 0.5873], ["Si", 0.3339, 0.17, 0.5864], ["Si", 0.5003, 0.5041, 0.5859], ["Si", 0.6654, 0.8349, 0.5854], ["Si", 0.4989, 0.0024, 0.5863], ["Si", 0.6684, 0.3379, 0.5861], ["Si", 0.8366, 0.6755, 0.5869], ["Si", 0.8354, 0.172, 0.5861], ["C", 0.1669, 0.6722, 0.5737], ["C", 0.3327, 0.0024, 0.5733], ["C", 0.1694, 0.1722, 0.5724], ["C", 0.3346, 0.5058, 0.573], ["C", 0.499, 0.8363, 0.5727], ["C", 0.501, 0.3371, 0.5728], ["C", 0.6677, 0.6694, 0.5726], ["C", 0.8313, 0.0031, 0.5724], ["C", 0.6663, 0.1697, 0.5729], ["C", 0.8343, 0.5056, 0.5734], ["C", 0.0014, 0.8386, 0.5728], ["C", 0.0005, 0.3368, 0.5725], ["Si", 0.1667, 0.6678, 0.5331], ["Si", 0.3328, 1.0, 0.5327], ["Si", 0.1674, 0.1678, 0.5324], ["Si", 0.3334, 0.5012, 0.5327], ["Si", 0.4995, 0.8337, 0.5325], ["Si", 0.5, 0.3339, 0.5325], ["Si", 0.6669, 0.6669, 0.5324], ["Si", 0.8328, 0.0006, 0.5323], ["Si", 0.6665, 0.1671, 0.5325], ["Si", 0.8335, 0.5011, 0.5328], ["Si", 0.0004, 0.8338, 0.5326], ["Si", 0.0001, 0.3339, 0.5325], ["C", 0.1667, 0.5, 0.5189], ["C", 0.3333, 0.8333, 0.5189], ["C", 0.1667, 1.0, 0.5189], ["C", 0.3333, 0.3333, 0.5189], ["C", 0.5, 0.6667, 0.5189], ["C", 0.5, 0.1667, 0.5189], ["C", 0.6667, 0.5, 0.5189], ["C", 0.8333, 0.8333, 0.5189], ["C", 0.6667, 1.0, 0.5189], ["C", 0.8333, 0.3333, 0.5189], ["C", 0.0, 0.6667, 0.5189], ["C", 0.0, 0.1667, 0.5189], ["Si", 0.1667, 0.5, 0.4784], ["Si", 0.3333, 0.8333, 0.4784], ["Si", 0.1667, 1.0, 0.4784], ["Si", 0.3333, 0.3333, 0.4784], ["Si", 0.5, 0.6667, 0.4784], ["Si", 0.5, 0.1667, 0.4784], ["Si", 0.6667, 0.5, 0.4784], ["Si", 0.8333, 0.8333, 0.4784], ["Si", 0.6667, 1.0, 0.4784], ["Si", 0.8333, 0.3333, 0.4784], ["Si", 0.0, 0.6667, 0.4784], ["Si", 0.0, 0.1667, 0.4784], ["C", 0.1667, 0.6667, 0.4649], ["C", 0.3333, 0.0, 0.4649], ["C", 0.1667, 0.1667, 0.4649], ["C", 0.3333, 0.5, 0.4649], ["C", 0.5, 0.8333, 0.4649], ["C", 0.5, 0.3333, 0.4649], ["C", 0.6667, 0.6667, 0.4649], ["C", 0.8333, 0.0, 0.4649], ["C", 0.6667, 0.1667, 0.4649], ["C", 0.8333, 0.5, 0.4649], ["C", 0.0, 0.8333, 0.4649], ["C", 0.0, 0.3333, 0.4649], ["Si", 0.1667, 0.6667, 0.4245], ["Si", 0.3333, 0.0, 0.4245], ["Si", 0.1667, 0.1667, 0.4245], ["Si", 0.3333, 0.5, 0.4245], ["Si", 0.5, 0.8333, 0.4245], ["Si", 0.5, 0.3333, 0.4245], ["Si", 0.6667, 0.6667, 0.4245], ["Si", 0.8333, 0.0, 0.4245], ["Si", 0.6667, 0.1667, 0.4245], ["Si", 0.8333, 0.5, 0.4245], ["Si", 0.0, 0.8333, 0.4245], ["Si", 0.0, 0.3333, 0.4245], ["C", 1.0, 0.5, 0.4112], ["C", 0.1667, 0.8333, 0.4112], ["C", 0.0, 0.0, 0.4112], ["C", 0.1667, 0.3333, 0.4112], ["C", 0.3333, 0.6667, 0.4112], ["C", 0.3333, 0.1667, 0.4112], ["C", 0.5, 0.5, 0.4112], ["C", 0.6667, 0.8333, 0.4112], ["C", 0.5, 1.0, 0.4112], ["C", 0.6667, 0.3333, 0.4112], ["C", 0.8333, 0.6667, 0.4112], ["C", 0.8333, 0.1667, 0.4112], ["Si", 1.0, 0.5, 0.3707], ["Si", 0.1667, 0.8333, 0.3707], ["Si", 0.0, 0.0, 0.3707], ["Si", 0.1667, 0.3333, 0.3707], ["Si", 0.3333, 0.6667, 0.3707], ["Si", 0.3333, 0.1667, 0.3707], ["Si", 0.5, 0.5, 0.3707], ["Si", 0.6667, 0.8333, 0.3707], ["Si", 0.5, 1.0, 0.3707], ["Si", 0.6667, 0.3333, 0.3707], ["Si", 0.8333, 0.6667, 0.3707], ["Si", 0.8333, 0.1667, 0.3707], ["C", 0.1667, 0.6667, 0.3572], ["C", 0.3333, 0.0, 0.3572], ["C", 0.1667, 0.1667, 0.3572], ["C", 0.3333, 0.5, 0.3572], ["C", 0.5, 0.8333, 0.3572], ["C", 0.5, 0.3333, 0.3572], ["C", 0.6667, 0.6667, 0.3572], ["C", 0.8333, 0.0, 0.3572], ["C", 0.6667, 0.1667, 0.3572], ["C", 0.8333, 0.5, 0.3572], ["C", 0.0, 0.8333, 0.3572], ["C", 0.0, 0.3333, 0.3572], ["H", 0.1667, 0.6667, 0.3343], ["H", 0.3333, 0.0, 0.3343], ["H", 0.1667, 0.1667, 0.3343], ["H", 0.3333, 0.5, 0.3343], ["H", 0.5, 0.8333, 0.3343], ["H", 0.5, 0.3333, 0.3343], ["H", 0.6667, 0.6667, 0.3343], ["H", 0.8333, 0.0, 0.3343], ["H", 0.6667, 0.1667, 0.3343], ["H", 0.8333, 0.5, 0.3343], ["H", 0.0, 0.8333, 0.3343], ["H", 0.0, 0.3333, 0.3343], ["Si", 0.0036, 0.5003, 0.9995], ["Si", 0.165, 0.8335, 0.9996], ["Si", 0.0027, 0.002, 0.0009], ["Si", 0.1686, 0.3363, 0.9995], ["Si", 0.3339, 0.6742, 0.0003], ["Si", 0.3352, 0.169, 0.9999], ["Si", 0.503, 0.5053, 0.0004], ["Si", 0.6702, 0.8361, 0.9978], ["Si", 0.5027, 0.0026, 0.999], ["Si", 0.67, 0.3329, 0.9988], ["Si", 0.8357, 0.6677, 0.9995], ["Si", 0.8361, 0.1683, 0.9983], ["C", 0.1666, 0.6693, 0.014], ["C", 0.3336, 0.0012, 0.0128], ["C", 0.1696, 0.1698, 0.0134], ["C", 0.335, 0.5043, 0.0131], ["C", 0.5044, 0.8369, 0.0129], ["C", 0.5032, 0.3361, 0.0126], ["C", 0.6697, 0.6696, 0.013], ["C", 0.8349, 0.0015, 0.0129], ["C", 0.6694, 0.1685, 0.0129], ["C", 0.8345, 0.5002, 0.0127], ["C", 0.0003, 0.834, 0.0138], ["C", 0.0021, 0.3337, 0.0133], ["Si", 0.1665, 0.6671, 0.0538], ["Si", 0.3332, 0.9999, 0.0533], ["Si", 0.167, 0.1673, 0.0537], ["Si", 0.3334, 0.5008, 0.0535], ["Si", 0.5013, 0.8342, 0.0533], ["Si", 0.5009, 0.3337, 0.0534], ["Si", 0.6674, 0.6676, 0.0534], ["Si", 0.833, 0.0001, 0.0532], ["Si", 0.6674, 0.1671, 0.0532], ["Si", 0.8334, 0.4998, 0.0532], ["Si", 0.9999, 0.8331, 0.0538], ["Si", 0.0002, 0.3331, 0.0534], ["C", 0.1667, 0.5, 0.0672], ["C", 0.3333, 0.8333, 0.0672], ["C", 0.1667, 1.0, 0.0672], ["C", 0.3333, 0.3333, 0.0672], ["C", 0.5, 0.6667, 0.0672], ["C", 0.5, 0.1667, 0.0672], ["C", 0.6667, 0.5, 0.0672], ["C", 0.8333, 0.8333, 0.0672], ["C", 0.6667, 1.0, 0.0672], ["C", 0.8333, 0.3333, 0.0672], ["C", 0.0, 0.6667, 0.0672], ["C", 0.0, 0.1667, 0.0672], ["Si", 0.1667, 0.5, 0.1077], ["Si", 0.3333, 0.8333, 0.1077], ["Si", 0.1667, 1.0, 0.1077], ["Si", 0.3333, 0.3333, 0.1077], ["Si", 0.5, 0.6667, 0.1077], ["Si", 0.5, 0.1667, 0.1077], ["Si", 0.6667, 0.5, 0.1077], ["Si", 0.8333, 0.8333, 0.1077], ["Si", 0.6667, 1.0, 0.1077], ["Si", 0.8333, 0.3333, 0.1077], ["Si", 0.0, 0.6667, 0.1077], ["Si", 0.0, 0.1667, 0.1077], ["C", 0.1667, 0.6667, 0.1212], ["C", 0.3333, 0.0, 0.1212], ["C", 0.1667, 0.1667, 0.1212], ["C", 0.3333, 0.5, 0.1212], ["C", 0.5, 0.8333, 0.1212], ["C", 0.5, 0.3333, 0.1212], ["C", 0.6667, 0.6667, 0.1212], ["C", 0.8333, 0.0, 0.1212], ["C", 0.6667, 0.1667, 0.1212], ["C", 0.8333, 0.5, 0.1212], ["C", 0.0, 0.8333, 0.1212], ["C", 0.0, 0.3333, 0.1212], ["Si", 0.1667, 0.6667, 0.1616], ["Si", 0.3333, 0.0, 0.1616], ["Si", 0.1667, 0.1667, 0.1616], ["Si", 0.3333, 0.5, 0.1616], ["Si", 0.5, 0.8333, 0.1616], ["Si", 0.5, 0.3333, 0.1616], ["Si", 0.6667, 0.6667, 0.1616], ["Si", 0.8333, 0.0, 0.1616], ["Si", 0.6667, 0.1667, 0.1616], ["Si", 0.8333, 0.5, 0.1616], ["Si", 0.0, 0.8333, 0.1616], ["Si", 0.0, 0.3333, 0.1616], ["C", 1.0, 0.5, 0.1749], ["C", 0.1667, 0.8333, 0.1749], ["C", 0.0, 0.0, 0.1749], ["C", 0.1667, 0.3333, 0.1749], ["C", 0.3333, 0.6667, 0.1749], ["C", 0.3333, 0.1667, 0.1749], ["C", 0.5, 0.5, 0.1749], ["C", 0.6667, 0.8333, 0.1749], ["C", 0.5, 1.0, 0.1749], ["C", 0.6667, 0.3333, 0.1749], ["C", 0.8333, 0.6667, 0.1749], ["C", 0.8333, 0.1667, 0.1749], ["Si", 1.0, 0.5, 0.2154], ["Si", 0.1667, 0.8333, 0.2154], ["Si", 0.0, 0.0, 0.2154], ["Si", 0.1667, 0.3333, 0.2154], ["Si", 0.3333, 0.6667, 0.2154], ["Si", 0.3333, 0.1667, 0.2154], ["Si", 0.5, 0.5, 0.2154], ["Si", 0.6667, 0.8333, 0.2154], ["Si", 0.5, 1.0, 0.2154], ["Si", 0.6667, 0.3333, 0.2154], ["Si", 0.8333, 0.6667, 0.2154], ["Si", 0.8333, 0.1667, 0.2154], ["C", 0.1667, 0.6667, 0.2289], ["C", 0.3333, 0.0, 0.2289], ["C", 0.1667, 0.1667, 0.2289], ["C", 0.3333, 0.5, 0.2289], ["C", 0.5, 0.8333, 0.2289], ["C", 0.5, 0.3333, 0.2289], ["C", 0.6667, 0.6667, 0.2289], ["C", 0.8333, 0.0, 0.2289], ["C", 0.6667, 0.1667, 0.2289], ["C", 0.8333, 0.5, 0.2289], ["C", 0.0, 0.8333, 0.2289], ["C", 0.0, 0.3333, 0.2289], ["H", 0.1667, 0.6667, 0.2518], ["H", 0.3333, 0.0, 0.2518], ["H", 0.1667, 0.1667, 0.2518], ["H", 0.3333, 0.5, 0.2518], ["H", 0.5, 0.8333, 0.2518], ["H", 0.5, 0.3333, 0.2518], ["H", 0.6667, 0.6667, 0.2518], ["H", 0.8333, 0.0, 0.2518], ["H", 0.6667, 0.1667, 0.2518], ["H", 0.8333, 0.5, 0.2518], ["H", 0.0, 0.8333, 0.2518], ["H", 0.0, 0.3333, 0.2518], ["O", 0.1591, 0.8483, 0.6234], ["In", 0.0726, 0.5082, 0.7701], ["O", 0.4497, 0.6847, 0.9044], ["O", 0.044, 0.6542, 0.745], ["O", 0.5681, 0.394, 0.7817], ["O", 0.5702, 0.8043, 0.7966], ["O", 0.0698, 0.1226, 0.7309], ["O", 0.4952, 0.8415, 0.672], ["O", 0.3644, 0.0123, 0.681], ["O", 0.1874, 0.7627, 0.9082], ["O", 0.6564, 0.8256, 0.6205], ["O", 0.5148, 0.0606, 0.9076], ["O", 0.9274, 0.4824, 0.8026], ["In", 0.5054, 0.3475, 0.9411], ["In", 0.8321, 0.2928, 0.8266], ["In", 0.7617, 0.1403, 0.7597], ["O", 0.7029, 0.3583, 0.8486], ["O", 0.4965, 1.0, 0.6219], ["In", 0.4161, 0.6713, 0.765], ["O", 0.6912, 0.1158, 0.8023], ["O", 0.1799, 0.3404, 0.9644], ["In", 0.4281, 0.1615, 0.8808], ["O", 0.7276, 0.895, 0.8626], ["O", 0.6707, 0.3389, 0.6216], ["In", 0.8783, 0.3519, 0.6512], ["In", 0.956, 0.1367, 0.6964], ["In", 0.4906, 0.664, 0.6496], ["In", 0.199, 0.3468, 0.8255], ["O", 0.8396, 0.6923, 0.6221], ["O", 0.5591, 0.3733, 0.8982], ["O", 0.3897, 0.0479, 0.796], ["In", 0.7108, 0.6027, 0.763], ["In", 0.9662, 0.6798, 0.8178], ["O", 0.985, 0.0174, 0.91], ["In", 0.4811, 0.93, 0.8129], ["O", 0.0022, 0.338, 0.6848], ["O", 0.3042, 0.4625, 0.7893], ["In", 0.5059, 0.1697, 0.6499], ["O", 0.1554, 0.6792, 0.6835], ["In", 0.2924, 0.8178, 0.6523], ["O", 0.3362, 0.1754, 0.9643], ["In", 0.3477, 0.5467, 0.9415], ["O", 0.839, 0.1669, 0.9639], ["In", 0.7599, 0.232, 0.931], ["O", 0.0111, 0.0036, 0.966], ["O", 0.3203, 0.3705, 0.9163], ["In", 0.4548, 0.1962, 0.7605], ["In", 0.1945, 0.5226, 0.696], ["O", 0.9991, 0.0214, 0.6191], ["In", 0.2206, 0.0506, 0.8229], ["O", 0.8457, 0.8201, 0.7494], ["In", 0.4239, 0.4995, 0.8802], ["In", 0.6878, 0.5193, 0.6477], ["O", 0.0072, 0.4959, 0.9653], ["In", 0.0334, 0.9784, 0.7654], ["O", 0.8364, 0.4985, 0.6715], ["O", 0.0036, 0.5043, 0.6213], ["O", 0.4434, 0.834, 0.8529], ["O", 0.4197, 0.8465, 0.7405], ["In", 0.9242, 0.0785, 0.8716], ["O", 0.257, 0.0657, 0.9121], ["O", 0.24, 0.0136, 0.7453], ["O", 0.748, 0.0175, 0.7227], ["In", 0.9774, 0.8872, 0.6503], ["In", 0.2908, 0.306, 0.6485], ["O", 0.6141, 0.5759, 0.8561], ["In", 0.949, 0.6349, 0.7049], ["O", 0.844, 0.6731, 0.9643], ["O", 0.5027, 0.5098, 0.9649], ["O", 0.1709, 0.3472, 0.6208], ["O", 0.832, 0.1749, 0.6212], ["O", 0.3708, 0.2919, 0.7308], ["In", 0.7817, 0.5213, 0.8823], ["O", 0.0226, 0.6713, 0.8593], ["O", 0.7619, 0.6541, 0.8071], ["In", 0.5806, 0.9152, 0.8899], ["O", 0.9868, 0.2478, 0.8415], ["In", 0.0882, 0.8903, 0.8851], ["O", 0.5574, 0.6414, 0.7376], ["O", 0.2928, 0.9791, 0.8572], ["O", 0.5034, 0.5066, 0.6215], ["O", 0.5036, 0.0093, 0.9646], ["In", 0.3342, 0.941, 0.9366], ["In", 0.2366, 0.69, 0.8692], ["In", 0.2059, 0.3103, 0.7557], ["O", 0.9787, 0.2848, 0.7664], ["O", 0.1573, 0.1609, 0.7927], ["O", 0.4944, 0.3421, 0.6689], ["O", 0.6654, 0.3273, 0.9629], ["In", 0.5359, 0.9977, 0.7075], ["O", 0.648, 0.654, 0.677], ["In", 0.2134, 0.0564, 0.7037], ["O", 0.0346, 0.983, 0.8504], ["In", 0.1554, 0.1657, 0.9371], ["O", 0.8644, 0.441, 0.9123], ["O", 0.8262, 0.9495, 0.6727], ["In", 0.5208, 0.4689, 0.7066], ["In", 0.995, 0.6345, 0.9372], ["O", 0.678, 0.1569, 0.6711], ["O", 0.7793, 0.1147, 0.8969], ["O", 0.1363, 0.1341, 0.6725], ["In", 0.7374, 0.8121, 0.7112], ["O", 0.3595, 0.2881, 0.8438], ["O", 0.3285, 0.6878, 0.9657], ["In", 0.5712, 0.4138, 0.8246], ["O", 0.2578, 0.7024, 0.7909], ["O", 0.0902, 0.8622, 0.7946], ["In", 0.8446, 0.8462, 0.9391], ["O", 0.2588, 0.5092, 0.8576], ["In", 0.6678, 0.7602, 0.8295], ["In", 0.688, 0.9967, 0.6468], ["O", 0.0106, 0.8475, 0.6917], ["O", 0.3493, 0.4889, 0.6773], ["O", 0.8912, 0.7243, 0.9072], ["O", 0.3367, 0.6816, 0.6226], ["O", 0.3435, 0.1743, 0.6215], ["O", 0.2278, 0.5083, 0.7387], ["O", 0.605, 0.1678, 0.7384], ["In", 0.2383, 0.8356, 0.7613], ["O", 0.1558, 0.8287, 0.9644], ["O", 0.7346, 0.5365, 0.7234], ["O", 0.6759, 0.8318, 0.9629]]}, "structure_after_r2scan": {"lattice_angstrom": [[9.228, 5.328, 0.0], [-9.228, 5.328, 0.0], [0.0, 0.0, 46.759]], "sites_fractional": [["Si", 0.9998, 0.4995, 0.5874], ["Si", 0.1626, 0.8338, 0.5878], ["Si", 0.9995, 0.003, 0.5856], ["Si", 0.165, 0.3338, 0.5868], ["Si", 0.3305, 0.6662, 0.5868], ["Si", 0.3322, 0.165, 0.586], ["Si", 0.4986, 0.4987, 0.5855], ["Si", 0.6633, 0.8292, 0.5852], ["Si", 0.4971, 0.9973, 0.5859], ["Si", 0.6665, 0.332, 0.5857], ["Si", 0.834, 0.6696, 0.5864], ["Si", 0.8334, 0.1667, 0.5858], ["C", 0.1653, 0.6681, 0.5738], ["C", 0.331, 0.9979, 0.5732], ["C", 0.1676, 0.1683, 0.5726], ["C", 0.3329, 0.501, 0.5731], ["C", 0.4977, 0.8318, 0.5727], ["C", 0.4995, 0.3324, 0.5728], ["C", 0.6658, 0.6647, 0.5725], ["C", 0.8302, 0.9986, 0.5727], ["C", 0.6649, 0.165, 0.5729], ["C", 0.8327, 0.5009, 0.5735], ["C", 0.9992, 0.8345, 0.573], ["C", 0.9989, 0.3331, 0.5728], ["Si", 0.1665, 0.6671, 0.5329], ["Si", 0.3325, 0.9991, 0.5325], ["Si", 0.167, 0.1672, 0.5324], ["Si", 0.3331, 0.5003, 0.5325], ["Si", 0.4993, 0.833, 0.5323], ["Si", 0.4999, 0.3332, 0.5323], ["Si", 0.6666, 0.6661, 0.5321], ["Si", 0.8327, 0.9999, 0.5323], ["Si", 0.6663, 0.1663, 0.5323], ["Si", 0.8333, 0.5003, 0.5327], ["Si", 0.0001, 0.8333, 0.5325], ["Si", 0.9998, 0.3332, 0.5325], ["C", 0.1667, 0.5, 0.5189], ["C", 0.3333, 0.8333, 0.5189], ["C", 0.1667, 1.0, 0.5189], ["C", 0.3333, 0.3333, 0.5189], ["C", 0.5, 0.6667, 0.5189], ["C", 0.5, 0.1667, 0.5189], ["C", 0.6667, 0.5, 0.5189], ["C", 0.8333, 0.8333, 0.5189], ["C", 0.6667, 1.0, 0.5189], ["C", 0.8333, 0.3333, 0.5189], ["C", 0.0, 0.6667, 0.5189], ["C", 0.0, 0.1667, 0.5189], ["Si", 0.1667, 0.5, 0.4784], ["Si", 0.3333, 0.8333, 0.4784], ["Si", 0.1667, 1.0, 0.4784], ["Si", 0.3333, 0.3333, 0.4784], ["Si", 0.5, 0.6667, 0.4784], ["Si", 0.5, 0.1667, 0.4784], ["Si", 0.6667, 0.5, 0.4784], ["Si", 0.8333, 0.8333, 0.4784], ["Si", 0.6667, 1.0, 0.4784], ["Si", 0.8333, 0.3333, 0.4784], ["Si", 0.0, 0.6667, 0.4784], ["Si", 0.0, 0.1667, 0.4784], ["C", 0.1667, 0.6667, 0.4649], ["C", 0.3333, 0.0, 0.4649], ["C", 0.1667, 0.1667, 0.4649], ["C", 0.3333, 0.5, 0.4649], ["C", 0.5, 0.8333, 0.4649], ["C", 0.5, 0.3333, 0.4649], ["C", 0.6667, 0.6667, 0.4649], ["C", 0.8333, 0.0, 0.4649], ["C", 0.6667, 0.1667, 0.4649], ["C", 0.8333, 0.5, 0.4649], ["C", 0.0, 0.8333, 0.4649], ["C", 0.0, 0.3333, 0.4649], ["Si", 0.1667, 0.6667, 0.4245], ["Si", 0.3333, 0.0, 0.4245], ["Si", 0.1667, 0.1667, 0.4245], ["Si", 0.3333, 0.5, 0.4245], ["Si", 0.5, 0.8333, 0.4245], ["Si", 0.5, 0.3333, 0.4245], ["Si", 0.6667, 0.6667, 0.4245], ["Si", 0.8333, 0.0, 0.4245], ["Si", 0.6667, 0.1667, 0.4245], ["Si", 0.8333, 0.5, 0.4245], ["Si", 0.0, 0.8333, 0.4245], ["Si", 0.0, 0.3333, 0.4245], ["C", 1.0, 0.5, 0.4112], ["C", 0.1667, 0.8333, 0.4112], ["C", 0.0, 0.0, 0.4112], ["C", 0.1667, 0.3333, 0.4112], ["C", 0.3333, 0.6667, 0.4112], ["C", 0.3333, 0.1667, 0.4112], ["C", 0.5, 0.5, 0.4112], ["C", 0.6667, 0.8333, 0.4112], ["C", 0.5, 1.0, 0.4112], ["C", 0.6667, 0.3333, 0.4112], ["C", 0.8333, 0.6667, 0.4112], ["C", 0.8333, 0.1667, 0.4112], ["Si", 1.0, 0.5, 0.3707], ["Si", 0.1667, 0.8333, 0.3707], ["Si", 0.0, 0.0, 0.3707], ["Si", 0.1667, 0.3333, 0.3707], ["Si", 0.3333, 0.6667, 0.3707], ["Si", 0.3333, 0.1667, 0.3707], ["Si", 0.5, 0.5, 0.3707], ["Si", 0.6667, 0.8333, 0.3707], ["Si", 0.5, 1.0, 0.3707], ["Si", 0.6667, 0.3333, 0.3707], ["Si", 0.8333, 0.6667, 0.3707], ["Si", 0.8333, 0.1667, 0.3707], ["C", 0.1667, 0.6667, 0.3572], ["C", 0.3333, 0.0, 0.3572], ["C", 0.1667, 0.1667, 0.3572], ["C", 0.3333, 0.5, 0.3572], ["C", 0.5, 0.8333, 0.3572], ["C", 0.5, 0.3333, 0.3572], ["C", 0.6667, 0.6667, 0.3572], ["C", 0.8333, 0.0, 0.3572], ["C", 0.6667, 0.1667, 0.3572], ["C", 0.8333, 0.5, 0.3572], ["C", 0.0, 0.8333, 0.3572], ["C", 0.0, 0.3333, 0.3572], ["H", 0.1667, 0.6667, 0.3343], ["H", 0.3333, 0.0, 0.3343], ["H", 0.1667, 0.1667, 0.3343], ["H", 0.3333, 0.5, 0.3343], ["H", 0.5, 0.8333, 0.3343], ["H", 0.5, 0.3333, 0.3343], ["H", 0.6667, 0.6667, 0.3343], ["H", 0.8333, 0.0, 0.3343], ["H", 0.6667, 0.1667, 0.3343], ["H", 0.8333, 0.5, 0.3343], ["H", 0.0, 0.8333, 0.3343], ["H", 0.0, 0.3333, 0.3343], ["Si", 0.0035, 0.497, 0.0002], ["Si", 0.1618, 0.8294, 1.0], ["Si", 0.9998, 0.9983, 0.0015], ["Si", 0.1653, 0.3311, 0.9997], ["Si", 0.3334, 0.673, 0.9998], ["Si", 0.3331, 0.1657, 0.0004], ["Si", 0.5011, 0.5026, 0.0001], ["Si", 0.6689, 0.8333, 0.998], ["Si", 0.5029, 0.0023, 0.9992], ["Si", 0.669, 0.3308, 0.9992], ["Si", 0.8339, 0.6638, 0.0002], ["Si", 0.8347, 0.1652, 0.9989], ["C", 0.1665, 0.6669, 0.0139], ["C", 0.3323, 0.9981, 0.0126], ["C", 0.1674, 0.1662, 0.0136], ["C", 0.333, 0.5021, 0.0123], ["C", 0.5031, 0.8353, 0.0125], ["C", 0.5017, 0.3341, 0.0125], ["C", 0.6678, 0.6666, 0.0129], ["C", 0.833, 0.9986, 0.0132], ["C", 0.6685, 0.1666, 0.0131], ["C", 0.8344, 0.4976, 0.0128], ["C", 0.9982, 0.8309, 0.014], ["C", 0.0006, 0.3304, 0.0136], ["Si", 0.1667, 0.6668, 0.0539], ["Si", 0.333, 0.9993, 0.0534], ["Si", 0.1666, 0.1666, 0.0539], ["Si", 0.333, 0.5006, 0.0534], ["Si", 0.501, 0.8339, 0.0533], ["Si", 0.5007, 0.3336, 0.0535], ["Si", 0.667, 0.667, 0.0535], ["Si", 0.8327, 0.9995, 0.0535], ["Si", 0.6672, 0.1667, 0.0535], ["Si", 0.8334, 0.4993, 0.0535], ["Si", 0.9995, 0.8325, 0.054], ["Si", 1.0, 0.3325, 0.0537], ["C", 0.1667, 0.5, 0.0672], ["C", 0.3333, 0.8333, 0.0672], ["C", 0.1667, 1.0, 0.0672], ["C", 0.3333, 0.3333, 0.0672], ["C", 0.5, 0.6667, 0.0672], ["C", 0.5, 0.1667, 0.0672], ["C", 0.6667, 0.5, 0.0672], ["C", 0.8333, 0.8333, 0.0672], ["C", 0.6667, 1.0, 0.0672], ["C", 0.8333, 0.3333, 0.0672], ["C", 0.0, 0.6667, 0.0672], ["C", 0.0, 0.1667, 0.0672], ["Si", 0.1667, 0.5, 0.1077], ["Si", 0.3333, 0.8333, 0.1077], ["Si", 0.1667, 1.0, 0.1077], ["Si", 0.3333, 0.3333, 0.1077], ["Si", 0.5, 0.6667, 0.1077], ["Si", 0.5, 0.1667, 0.1077], ["Si", 0.6667, 0.5, 0.1077], ["Si", 0.8333, 0.8333, 0.1077], ["Si", 0.6667, 1.0, 0.1077], ["Si", 0.8333, 0.3333, 0.1077], ["Si", 0.0, 0.6667, 0.1077], ["Si", 0.0, 0.1667, 0.1077], ["C", 0.1667, 0.6667, 0.1212], ["C", 0.3333, 0.0, 0.1212], ["C", 0.1667, 0.1667, 0.1212], ["C", 0.3333, 0.5, 0.1212], ["C", 0.5, 0.8333, 0.1212], ["C", 0.5, 0.3333, 0.1212], ["C", 0.6667, 0.6667, 0.1212], ["C", 0.8333, 0.0, 0.1212], ["C", 0.6667, 0.1667, 0.1212], ["C", 0.8333, 0.5, 0.1212], ["C", 0.0, 0.8333, 0.1212], ["C", 0.0, 0.3333, 0.1212], ["Si", 0.1667, 0.6667, 0.1616], ["Si", 0.3333, 0.0, 0.1616], ["Si", 0.1667, 0.1667, 0.1616], ["Si", 0.3333, 0.5, 0.1616], ["Si", 0.5, 0.8333, 0.1616], ["Si", 0.5, 0.3333, 0.1616], ["Si", 0.6667, 0.6667, 0.1616], ["Si", 0.8333, 0.0, 0.1616], ["Si", 0.6667, 0.1667, 0.1616], ["Si", 0.8333, 0.5, 0.1616], ["Si", 0.0, 0.8333, 0.1616], ["Si", 0.0, 0.3333, 0.1616], ["C", 1.0, 0.5, 0.1749], ["C", 0.1667, 0.8333, 0.1749], ["C", 0.0, 0.0, 0.1749], ["C", 0.1667, 0.3333, 0.1749], ["C", 0.3333, 0.6667, 0.1749], ["C", 0.3333, 0.1667, 0.1749], ["C", 0.5, 0.5, 0.1749], ["C", 0.6667, 0.8333, 0.1749], ["C", 0.5, 1.0, 0.1749], ["C", 0.6667, 0.3333, 0.1749], ["C", 0.8333, 0.6667, 0.1749], ["C", 0.8333, 0.1667, 0.1749], ["Si", 1.0, 0.5, 0.2154], ["Si", 0.1667, 0.8333, 0.2154], ["Si", 0.0, 0.0, 0.2154], ["Si", 0.1667, 0.3333, 0.2154], ["Si", 0.3333, 0.6667, 0.2154], ["Si", 0.3333, 0.1667, 0.2154], ["Si", 0.5, 0.5, 0.2154], ["Si", 0.6667, 0.8333, 0.2154], ["Si", 0.5, 1.0, 0.2154], ["Si", 0.6667, 0.3333, 0.2154], ["Si", 0.8333, 0.6667, 0.2154], ["Si", 0.8333, 0.1667, 0.2154], ["C", 0.1667, 0.6667, 0.2289], ["C", 0.3333, 0.0, 0.2289], ["C", 0.1667, 0.1667, 0.2289], ["C", 0.3333, 0.5, 0.2289], ["C", 0.5, 0.8333, 0.2289], ["C", 0.5, 0.3333, 0.2289], ["C", 0.6667, 0.6667, 0.2289], ["C", 0.8333, 0.0, 0.2289], ["C", 0.6667, 0.1667, 0.2289], ["C", 0.8333, 0.5, 0.2289], ["C", 0.0, 0.8333, 0.2289], ["C", 0.0, 0.3333, 0.2289], ["H", 0.1667, 0.6667, 0.2518], ["H", 0.3333, 0.0, 0.2518], ["H", 0.1667, 0.1667, 0.2518], ["H", 0.3333, 0.5, 0.2518], ["H", 0.5, 0.8333, 0.2518], ["H", 0.5, 0.3333, 0.2518], ["H", 0.6667, 0.6667, 0.2518], ["H", 0.8333, 0.0, 0.2518], ["H", 0.6667, 0.1667, 0.2518], ["H", 0.8333, 0.5, 0.2518], ["H", 0.0, 0.8333, 0.2518], ["H", 0.0, 0.3333, 0.2518], ["O", 0.1538, 0.8395, 0.6235], ["In", 0.0732, 0.4758, 0.7717], ["O", 0.417, 0.6498, 0.9028], ["O", 0.0327, 0.6152, 0.7454], ["O", 0.5444, 0.3681, 0.7822], ["O", 0.5584, 0.7662, 0.7962], ["O", 0.0549, 0.0921, 0.7304], ["O", 0.4856, 0.8235, 0.6713], ["O", 0.3538, 0.9933, 0.6808], ["O", 0.1723, 0.7282, 0.9092], ["O", 0.6524, 0.8141, 0.6204], ["O", 0.5007, 0.0185, 0.9079], ["O", 0.9328, 0.4527, 0.8048], ["In", 0.5035, 0.3395, 0.9421], ["In", 0.8166, 0.2559, 0.8262], ["In", 0.7464, 0.1068, 0.7593], ["O", 0.6929, 0.3273, 0.8483], ["O", 0.4933, 0.9899, 0.6217], ["In", 0.4096, 0.6496, 0.7627], ["O", 0.6764, 0.0772, 0.802], ["O", 0.1728, 0.3275, 0.9643], ["In", 0.4152, 0.1261, 0.8837], ["O", 0.7143, 0.8551, 0.863], ["O", 0.6675, 0.327, 0.6216], ["In", 0.8752, 0.3405, 0.6498], ["In", 0.9473, 0.1199, 0.6956], ["In", 0.4858, 0.6494, 0.6489], ["In", 0.177, 0.3088, 0.8254], ["O", 0.8343, 0.6802, 0.6221], ["O", 0.5486, 0.3399, 0.8986], ["O", 0.3855, 0.0321, 0.7977], ["In", 0.6993, 0.5748, 0.7634], ["In", 0.9607, 0.6498, 0.8183], ["O", 0.9814, 0.9899, 0.91], ["In", 0.4592, 0.8898, 0.8117], ["O", 0.9923, 0.322, 0.6848], ["O", 0.2526, 0.4325, 0.7888], ["In", 0.4987, 0.1542, 0.6494], ["O", 0.1472, 0.6642, 0.684], ["In", 0.2832, 0.7998, 0.6513], ["O", 0.333, 0.1709, 0.9648], ["In", 0.3268, 0.5229, 0.9425], ["O", 0.8375, 0.1603, 0.9645], ["In", 0.7293, 0.1888, 0.9323], ["O", 0.0042, 0.9943, 0.9664], ["O", 0.3119, 0.3471, 0.9168], ["In", 0.4406, 0.1686, 0.7608], ["In", 0.1879, 0.5058, 0.6949], ["O", 0.0005, 0.0149, 0.6198], ["In", 0.21, 0.0208, 0.8235], ["O", 0.8366, 0.7926, 0.7501], ["In", 0.4034, 0.4621, 0.8796], ["In", 0.6816, 0.504, 0.6468], ["O", 0.0141, 0.4893, 0.9659], ["In", 0.0239, 0.9509, 0.7658], ["O", 0.8254, 0.4778, 0.6716], ["O", 0.0024, 0.5007, 0.6217], ["O", 0.4263, 0.7993, 0.8522], ["O", 0.4068, 0.8199, 0.7385], ["In", 0.9088, 0.0407, 0.8725], ["O", 0.2471, 0.0302, 0.914], ["O", 0.2273, 0.9854, 0.745], ["O", 0.7363, 0.9892, 0.7223], ["In", 0.9698, 0.869, 0.6491], ["In", 0.2825, 0.2895, 0.6477], ["O", 0.5928, 0.5398, 0.8555], ["In", 0.9382, 0.6087, 0.7051], ["O", 0.8378, 0.6615, 0.9647], ["O", 0.4975, 0.5051, 0.9642], ["O", 0.1659, 0.3402, 0.6212], ["O", 0.8285, 0.1649, 0.6213], ["O", 0.3597, 0.2669, 0.7308], ["In", 0.7733, 0.4869, 0.8828], ["O", 0.0116, 0.6388, 0.8601], ["O", 0.7556, 0.6213, 0.8074], ["In", 0.5661, 0.8787, 0.8889], ["O", 0.9652, 0.2028, 0.8412], ["In", 0.0785, 0.8585, 0.8863], ["O", 0.5512, 0.6158, 0.7374], ["O", 0.2828, 0.9533, 0.8582], ["O", 0.5003, 0.4954, 0.6214], ["O", 0.5072, 0.013, 0.9644], ["In", 0.3271, 0.8978, 0.9386], ["In", 0.2268, 0.6523, 0.8718], ["In", 0.1907, 0.2805, 0.7545], ["O", 0.9627, 0.2521, 0.7644], ["O", 0.1489, 0.1332, 0.7924], ["O", 0.4869, 0.3245, 0.6689], ["O", 0.665, 0.3235, 0.9634], ["In", 0.528, 0.9765, 0.7062], ["O", 0.6415, 0.6349, 0.6773], ["In", 0.202, 0.0339, 0.7033], ["O", 0.0221, 0.9479, 0.8506], ["In", 0.154, 0.1438, 0.9378], ["O", 0.8479, 0.4031, 0.9133], ["O", 0.8192, 0.9338, 0.6719], ["In", 0.5121, 0.4471, 0.7062], ["In", 0.9739, 0.6055, 0.9379], ["O", 0.6684, 0.1387, 0.6717], ["O", 0.7641, 0.0739, 0.8983], ["O", 0.1304, 0.1204, 0.6731], ["In", 0.7441, 0.7931, 0.7102], ["O", 0.3398, 0.2591, 0.8436], ["O", 0.3329, 0.6884, 0.9645], ["In", 0.5545, 0.3759, 0.8253], ["O", 0.2656, 0.6959, 0.7905], ["O", 0.082, 0.8325, 0.7946], ["In", 0.8396, 0.8319, 0.9403], ["O", 0.2351, 0.4684, 0.8577], ["In", 0.6584, 0.7258, 0.8291], ["In", 0.6814, 0.9841, 0.6459], ["O", 0.9882, 0.8226, 0.6923], ["O", 0.344, 0.4727, 0.677], ["O", 0.8753, 0.6915, 0.9072], ["O", 0.3327, 0.6708, 0.6225], ["O", 0.3401, 0.1643, 0.6213], ["O", 0.2231, 0.4831, 0.7372], ["O", 0.5897, 0.1376, 0.739], ["In", 0.2222, 0.8033, 0.7589], ["O", 0.1468, 0.8178, 0.9648], ["O", 0.7247, 0.5061, 0.7242], ["O", 0.6724, 0.827, 0.9628]]}, "definitions": "The barrier for holes is the channel's valence edge less the insulator's, and that for electrons is the insulator's conduction edge less the channel's. By our own rule, the glass's valence edge passes over one filled level for every 20 anions, which in oxides usually puts it 0.2 to 0.7 eV under the highest, and with nitrogen can put it further. Its conduction edge passes over up to as many empty levels that are spread over fewer than ten atoms.", "notes_on_the_results": {"known_limit": "Against 12 measured cases on GaN and SiC, ten of this method's conduction edges were within about 0.8 eV, as often high as low. MgO's was about 3 eV too low, and that of an oxide of Al and Ti 1.5 eV too high. So a change in the barrier for electrons between insulators was no better than predicting none. "}, "run_times": ["r²SCAN and HSE06 on the channel's crystal (8 atoms): 8 s on 16 vCPUs (Intel Xeon).", "melt, quench and vibrations of the glass with PET-MAD, 6 runs (115 atoms): 1,498 to 3,510 s each on 4 vCPUs (AMD EPYC, Intel Xeon).", "r²SCAN relaxation of the glass in the DFT code, 6 runs (115 atoms): 99 to 531 s each on 16 vCPUs (AMD EPYC, Intel Xeon).", "levels of the glass in the DFT code, once with HSE06 and twice with dielectric-dependent PBE0, 6 runs (115 atoms): 359 to 813 s each on 16 vCPUs (AMD EPYC, Intel Xeon).", "melt and quench of the insulator on the channel with PET-MAD, 10 runs (290 atoms): 817 to 3,696 s each on 16 vCPUs (AMD EPYC, Intel Xeon).", "r²SCAN relaxation of the stack in the DFT code, 10 runs (386 atoms): 225 to 794 s each on 16 vCPUs (AMD EPYC, Intel Xeon)."]}